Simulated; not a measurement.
{"film": "amorphous Al₂O₃", "guest": "Be", "method": "Plane-wave PAW DFT in our DFT code, at Γ, in fixed periodic cells with one added atom of the guest. Many starts were proposed by a learned potential, and r²SCAN found every structure here, with a cutoff of 330 eV, coarse grids and a held total spin. Energies are single points at those structures, with a free spin and the program's search for lower electronic states, in r²SCAN, r²SCAN+rVV10 and PBEsol at 570 eV, and in HSE06 and DD-PBE0 at 510 eV. (The cutoffs are smooth, and the program's warnings quote their upper ends, 10% higher.) Another method may prefer another site, spin or path than r²SCAN's. DD-PBE0 is PBE0 with 1/ε∞ of exact exchange, here 0.36. A full shell with a wide gap was tested for a magnetic state only in r²SCAN. There is no spin–orbit coupling, and no thermal or zero-point term. A cell's highest filled and lowest empty Kohn–Sham levels are given where they lie at the guest, shifted for its images, which can put them outside the gap.", "cells": "The film is modelled by 6 periodic cells, with no surface, which were chosen from 8 for a low energy and a wide gap. First the learned potential PET-MAD-S 1.6 quenched them from the melt at a median rate of about 60 K/ps, with springs to keep hot anions from pairing. r²SCAN, in an earlier build of our DFT code, then aged each by keeping whichever of over 100 local disturbances lowered it, and r²SCAN+rVV10 relaxed it to zero stress. This record uses 4 of them.", "check_against_measurements": "We found no measured energy of solution or charge level to check these against. Ten ions' bonds in silica, two silicate glasses and As₂Se₃ were a mean of 3.7% from those in X-ray absorption, and mostly too long, which missed our mark of 3%. The measured ions have compensating charges nearby, which these lack, and six are in a glass of another composition.", "known_errors": "Cells scatter by a median 0.14 eV, and in 10 trials another seed's first search moved the stablest energy by a mean of 0.15 eV (each about 6% of a typical one), and at worst by 0.65 eV. In cells four times as large, 9 energies at charge +1 moved by a mean of 0.02 eV (about 1%), 16 at +2 by 0.10 eV (2%), and 10 at higher charges by 0.25 eV (5%), and at worst by 0.53 eV. About a tenth of charged sites have a potential that is centred away from the guest, and can be further off. VASP's r²SCAN, at the same structures, differed from 21 energies of solution by a mean of 0.04 eV (1.5%). A search twice as hard found a site over 0.1 eV lower for 16 of 81 charges, and ended that much higher for 3. Real films have rarer and deeper sites, and other defects, than a few small cells do, and their density may differ.", "film_alone": {"atoms_in_a_cell": {"Al": 44, "O": 66}, "density_g_per_cm3": 3.18, "r²SCAN_permittivity_at_Γ_as_a_median_of_three_cells": {"static": 7.99, "optical": 2.79}, "gap_at_Γ_eV": {"r²SCAN": 4.46, "r²SCAN+rVV10": 4.38, "PBEsol": 3.7, "HSE06": 5.53, "DD-PBE0": 7.41}}, "definitions": "An energy of solution is that of moving one atom from its own crystal (hcp Be, relaxed in each semilocal method on a dense mesh), or from the vacuum, to the lowest site found in a cell. Any electrons go to or from the middle of that method's gap. A real contact sets another Fermi level, and each eV higher adds the charge × 1 eV, so a negative energy needn't mean that the metal dissolves. A charge is the whole cell's, and needn't be the guest's oxidation state. Its images are corrected by Kumagai and Oba's scheme. Charges from 0 to +2 were tried. A learned potential relaxed over 100 starts in a cell, in its voids and its bonds, and at each charge r²SCAN relaxed the lowest few and some others. In cell 1 r²SCAN also started from low sites found there for Ge, Ga and Ni. In cell 2 r²SCAN also started from low sites found there for Ga, Ge and Ni. In cell 3 r²SCAN also started from low sites found there for Ni, Ge and Ga. In cell 4 r²SCAN also started from low sites found there for Ni and Ga. The guest replaces no atom, so a slow reaction with the film could end lower. A charge has values only if r²SCAN leaves no loose electron, hole or spin in the film in at least half of the cells, though the film's own bonds may take up or give a pair of electrons. A level under 0 or over the gap lies in a band. Two of the film's atoms count as bonded up to 0.33 Å over their covalent radii's sum, unless both are Si, Ge, B or P and they share two or more N, O or C neighbours. A bond is listed as broken or made only if their distance also changes by over 0.5 Å, and a metal's contacts with metals, Si or Ge aren't listed.", "stablest_charge_at_mid-gap": {"r²SCAN": "+2", "r²SCAN+rVV10": "+2", "PBEsol": "+2", "HSE06": "+2", "DD-PBE0": "+2"}, "its_mean_energy_of_solution_eV": {"from_its_crystal": {"r²SCAN": -1.94, "r²SCAN+rVV10": -2.05, "PBEsol": -1.99}, "from_the_free_atom": {"r²SCAN": -5.73, "r²SCAN+rVV10": -5.94, "PBEsol": -5.98, "HSE06": -6.27, "DD-PBE0": -6.73}}, "mean_charge_levels_over_the_valence_edge_eV": {"r²SCAN": {"+2/0": 3.56}, "r²SCAN+rVV10": {"+2/0": 3.52}, "PBEsol": {"+2/0": 3.08}, "HSE06": {"+2/0": 4.44}, "DD-PBE0": {"+2/0": 5.61}}, "methods_agree_on": {"the_stablest_charge": true, "the_sign_from_its_crystal": true, "the_sign_from_the_free_atom": true}, "by_charge": {"0": {"mean_from_its_crystal_eV": {"r²SCAN": 0.72, "r²SCAN+rVV10": 0.6, "PBEsol": 0.47}, "mean_from_the_free_atom_eV": {"r²SCAN": -3.07, "r²SCAN+rVV10": -3.28, "PBEsol": -3.51, "HSE06": -2.93, "DD-PBE0": -2.91}, "r²SCAN_lowest_sites": {"cell 1": {"from_its_crystal_eV": 1.8, "film's_bonds_changed": {"broken": {"Al–O": 1}}, "neighbours_Å": "O 1.63, O 1.71, O 1.76, Al 2.34", "cell's_moment_μB": 0, "highest_filled_level": {"over_the_film's_valence_edge_eV": 2.89, "share_on_the_guest": 0.3}, "atoms_within_3.6_Å_of_the_guest_xyz": "O 0.98 1.28 0.19; O 0.12 0.14 -1.70; O 1.07 -1.24 0.66; Al -0.65 -1.16 1.93; Al 2.17 0.20 1.06; Al 0.98 1.96 -1.48; Al 0.54 -1.52 -2.19; Al 0.43 2.21 1.84; O -2.46 1.30 -1.09; O 1.34 0.75 2.60; O -0.93 -2.72 1.08; Al -1.53 0.99 -2.56; O 0.05 -2.94 -1.28; O -0.62 3.19 0.60; Al 0.84 -3.20 0.52; Al -2.14 2.57 0.06; O -0.57 2.50 -2.25; O -2.22 -0.72 -2.53; Al -3.14 0.05 1.44; O -2.69 1.73 1.47; O -3.40 -1.14 0.07; O 3.54 -0.66 0.07"}, "cell 2": {"from_its_crystal_eV": 0.36, "film's_bonds_changed": {"broken": {"Al–O": 12}, "made": {"Al–O": 10}}, "neighbours_Å": "O 1.62, O 1.66, O 1.71", "guest's_Bader_charge_e": 1.66, "cell's_moment_μB": 0, "atoms_within_3.6_Å_of_the_guest_xyz": "O -0.10 -1.56 0.42; O 0.92 1.06 0.88; O -1.56 0.28 0.63; Al -1.87 -1.62 0.39; Al -0.11 -0.61 -2.74; O 2.56 -0.95 -0.88; Al 0.33 1.37 2.52; Al -2.80 0.89 -0.52; Al 0.99 -2.86 0.85; Al 1.75 2.62 0.27; Al -2.16 0.21 2.35; O -0.52 -0.05 3.19; O 2.23 2.07 -1.39; O -3.17 -0.89 -0.81; O -1.28 2.25 2.37; Al 3.28 -0.96 0.93; O -2.39 2.60 -0.30; O 0.20 3.57 0.35"}, "cell 3": {"from_its_crystal_eV": 0.68, "film's_bonds_changed": {"broken": {"Al–O": 2}, "made": {"Al–O": 4}}, "neighbours_Å": "O 1.50, O 1.54, O 1.57", "guest's_Bader_charge_e": 1.75, "cell's_moment_μB": 0, "atoms_within_3.6_Å_of_the_guest_xyz": "O 0.79 -1.13 -0.58; O -0.35 0.48 1.43; O -0.91 0.95 -0.85; Al -2.01 1.25 0.55; Al 0.60 -0.61 -2.65; Al -0.48 -2.63 -0.97; Al 0.04 2.30 -1.68; O -0.92 -1.51 -2.28; Al 0.51 2.42 1.62; O 0.78 2.87 -0.05; O -1.52 -2.58 0.49; Al -0.55 -0.26 2.98; O 1.09 1.12 -2.70; Al 2.78 -1.19 -0.91; O 2.04 1.48 1.98; O -3.06 -0.10 1.09; Al 3.04 1.05 0.54; O -1.36 2.70 1.67"}, "cell 4": {"from_its_crystal_eV": 0.05, "film's_bonds_changed": {"broken": {"Al–O": 2}, "made": {"Al–O": 3}}, "neighbours_Å": "O 1.60, O 1.65, O 1.66, O 1.80", "cell's_moment_μB": 0, "atoms_within_3.6_Å_of_the_guest_xyz": "O -1.40 0.79 -0.08; O 0.80 -0.15 -1.44; O 1.09 0.47 1.15; O -0.27 -1.77 0.16; Al 0.85 -1.87 -1.29; Al -1.37 2.49 -0.70; Al 0.16 0.70 -2.85; Al -2.72 0.51 1.18; Al 0.14 0.91 2.87; Al 0.20 -2.37 1.99; O -0.25 2.23 -2.17; O -0.28 -0.93 3.01; Al 2.71 -0.21 1.62; Al 1.99 2.32 1.01; O -1.61 1.41 2.49; Al -1.87 -2.80 -0.16; O 2.11 -2.01 1.76; O 2.41 2.41 -0.72; O 0.74 2.58 2.31; O 0.03 3.56 -0.17"}}}, "+2": {"mean_from_its_crystal_eV": {"r²SCAN": -1.94, "r²SCAN+rVV10": -2.05, "PBEsol": -1.99}, "mean_from_the_free_atom_eV": {"r²SCAN": -5.73, "r²SCAN+rVV10": -5.94, "PBEsol": -5.98, "HSE06": -6.27, "DD-PBE0": -6.73}, "r²SCAN_lowest_sites": {"cell 1": {"from_its_crystal_eV": -1.78, "charge_correction_in_that_eV": 0.78, "film's_bonds_changed": {"broken": {"Al–O": 4}, "made": {"Al–O": 3}}, "neighbours_Å": "O 1.55, O 1.61, O 1.62", "guest's_Bader_charge_e": 1.77, "cell's_moment_μB": 0, "atoms_within_3.6_Å_of_the_guest_xyz": "O 0.79 -1.09 0.77; O -1.55 0.32 -0.34; O 0.53 1.27 -0.87; Al -1.11 1.49 -1.64; O 1.99 -0.72 -1.64; Al 2.56 -1.24 0.05; Al -2.61 0.58 1.03; Al 0.98 2.84 -0.05; O -1.85 -0.30 2.36; O 3.00 0.57 0.18; Al 2.37 1.06 -1.69; Al 0.37 -2.51 1.79; O 1.55 2.46 1.52; O -0.69 3.38 0.29; O -1.36 0.60 -3.15; O -2.43 -2.65 0.09"}, "cell 2": {"from_its_crystal_eV": -1.92, "charge_correction_in_that_eV": 0.87, "film's_bonds_changed": {"broken": {"Al–O": 1}, "made": {"Al–O": 1}}, "neighbours_Å": "O 1.55, O 1.62, O 1.66, O 1.67", "guest's_Bader_charge_e": 1.75, "cell's_moment_μB": 0, "atoms_within_3.6_Å_of_the_guest_xyz": "O 0.02 -0.09 -1.54; O 1.14 -0.79 0.83; O -1.54 -0.49 0.38; O 0.39 1.61 0.24; Al 1.55 0.88 1.64; Al 0.21 1.64 -1.90; Al -1.61 -0.74 -1.82; Al -2.17 0.89 1.42; Al 2.38 -1.51 -0.41; Al 0.52 -2.64 1.48; O 3.04 0.14 -0.86; Al -2.28 -2.19 0.36; O -2.69 0.58 -1.98; O -0.03 -1.66 2.99; O -1.29 1.85 2.68; O 1.60 -3.14 0.14; O -1.08 2.90 -1.70; O -2.36 -2.28 -1.37; O -1.07 -3.27 0.95; Al 0.73 3.47 0.56"}, "cell 3": {"from_its_crystal_eV": -2.13, "charge_correction_in_that_eV": 0.66, "film's_bonds_changed": {"broken": {"Al–O": 4}, "made": {"Al–O": 3}}, "neighbours_Å": "O 1.60, O 1.62, O 1.63, O 1.72", "guest's_Bader_charge_e": 1.76, "cell's_moment_μB": 0, "atoms_within_3.6_Å_of_the_guest_xyz": "O 0.68 1.44 0.08; O 1.29 -0.94 -0.29; O -1.01 -0.14 -1.28; O -0.88 -0.01 1.48; Al -0.07 1.64 1.65; Al -0.09 0.04 -2.77; Al 2.42 -0.15 -1.38; Al 1.26 -2.56 0.26; Al -1.48 -1.64 1.97; O 0.21 -2.52 1.65; Al -2.62 0.49 -1.49; O 1.40 1.10 2.62; Al 1.76 2.71 -0.58; O -1.41 2.85 0.93; O 1.58 -0.45 -2.92; O -2.11 -2.71 0.61; O 2.82 1.54 -1.59"}, "cell 4": {"from_its_crystal_eV": -1.91, "charge_correction_in_that_eV": 0.83, "film's_bonds_changed": {"broken": {"Al–O": 5}, "made": {"Al–O": 3}}, "neighbours_Å": "O 1.50, O 1.55, O 1.57", "guest's_Bader_charge_e": 1.75, "cell's_moment_μB": 0, "atoms_within_3.6_Å_of_the_guest_xyz": "O 1.49 0.14 0.12; O -0.86 0.38 -1.23; O -1.01 -0.76 0.93; Al -1.88 -1.35 -0.64; Al -0.76 -0.21 2.64; Al 2.11 0.51 1.75; Al -0.22 -0.34 -2.86; O -1.00 -1.83 -2.11; O 1.39 -1.17 -2.35; Al 2.76 -0.51 -1.04; Al -2.44 1.16 -1.44; O 0.92 0.13 2.96; O 0.37 -3.11 0.06; O -0.18 2.87 1.55; O 0.19 3.15 -1.18; O -3.35 -0.30 -0.87; Al -1.01 3.33 0.05; O -2.52 2.42 -0.26; O 0.43 1.32 -3.29; Al 0.48 -2.87 -2.09; O 2.94 -2.05 -0.17"}}}}, "charges_with_no_value": {"+1": "In r²SCAN an electron lies in the film, away from the guest, in most or all of the cells."}, "doubts": ["Some of these results are doubtful; see the notes after them."], "notes_on_the_results": {"doubts": ["At charge 0 in cell 4, in PBEsol, an electron lies in the film, away from the guest.", "At charge +2 in cell 4, the film ends 0.25 eV lower in r²SCAN once the guest is taken out again, and that gain isn't counted."]}, "run_times": ["the guest's starting places, by geometry alone, 4 runs: 7 to 8 s each on 4 vCPUs (Intel Xeon).", "relaxations with a learned potential, and not DFT, 24 runs (111 atoms): 6 to 25 s each on one shared H100.", "relaxations at each charge, in r²SCAN at the searches' cutoff, in our DFT code, 4 runs (111 atoms): 500 to 882 s each on 8 vCPUs (AMD EPYC 9755, Intel Xeon).", "relaxations at each charge, in r²SCAN at the searches' cutoff, in our DFT code, 11 runs (111 atoms): 24 to 260 s each on 4 vCPUs (AMD EPYC, AMD EPYC 9755, Intel Xeon).", "single points in r²SCAN, then r²SCAN+rVV10, then PBEsol, with the search for lower states, in our DFT code, 12 runs (110 to 111 atoms): 32 to 85 s each on 8 vCPUs (AMD EPYC, AMD EPYC 9755, Intel Xeon).", "single points in HSE06, then DD-PBE0, with the search for lower states, in our DFT code, 4 runs (110 atoms): 12 to 19 s each on one H200.", "relaxations of the film with the guest taken out, in r²SCAN at the searches' cutoff, in our DFT code, 5 runs (110 atoms): 130 to 387 s each on 4 vCPUs (AMD EPYC, AMD EPYC 9755, Intel Xeon).", "single points in r²SCAN, with the search for lower states, in our DFT code, 4 runs (110 atoms): 47 to 211 s each on 8 vCPUs (AMD EPYC, AMD EPYC 9755, Intel Xeon).", "single points in HSE06, then DD-PBE0, with the search for lower states, in our DFT code, 8 runs (111 atoms): 12 to 42 s each on one H100.", "the free atom in r²SCAN, in our DFT code (1 atoms): 161 s on 8 vCPUs (AMD EPYC).", "the free atom in r²SCAN+rVV10, in our DFT code (1 atoms): 165 s on 8 vCPUs (AMD EPYC).", "the free atom in PBEsol, in our DFT code (1 atoms): 28 s on 8 vCPUs (AMD EPYC).", "the free atom in HSE06, in our DFT code (1 atoms): 61 s on 8 vCPUs (AMD EPYC).", "the free atom in DD-PBE0, in our DFT code (1 atoms): 63 s on 8 vCPUs (Intel Xeon).", "the guest's own crystal, relaxed in r²SCAN, in our DFT code (2 atoms): 19 s on 8 vCPUs (AMD EPYC).", "the guest's own crystal, relaxed in r²SCAN+rVV10, in our DFT code (2 atoms): 23 s on 8 vCPUs (AMD EPYC).", "the guest's own crystal, relaxed in PBEsol, in our DFT code (2 atoms): 16 s on 8 vCPUs (AMD EPYC)."]}